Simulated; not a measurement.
{"formula": "Rb3HfF7", "space_group": "Cm", "property": "spin–orbit splittings at the band edges", "method": {"name": "r²SCAN with spin–orbit coupling", "program": "dft", "known_error": "In our tests on 11 semiconductors with no atom heavier than tellurium, r²SCAN's split-off energies were typically 5% under the measured ones (in Carrier and Wei, arXiv:cond-mat/0403409), while its gaps are usually too narrow, and its spin splittings have had only one test against measurement (Sakano et al., arXiv:1205.3005)."}, "notes": ["The bands, and so the gap, were made self-consistent with spin–orbit coupling, with no atom moved.", "Coordinates of k are in the reciprocal axes of the conventional cell.", "The remaining notes are on the crystal's structure and ground state.", "The gap of a halide in r²SCAN is typically 25 to 35% too narrow, by our tests."], "caution": "The crystal's structure or ground state is in some doubt; see the notes after the results.", "values": {"r²SCAN_gap_without_the_coupling_eV": 6.74, "r²SCAN_gap_with_the_coupling_eV": 6.74, "valence_top_at": "near k = (0.03, 0.25, −0.03)", "conduction_bottom_at": "Γ", "valence_spin_splitting_meV": 9, "valence_spin_splitting_coefficient_α_eV_Å": "under 0.05", "conduction_spin_splitting_meV": 0, "conduction_spin_splitting_coefficient_α_eV_Å": "under 0.05"}, "structure": {"cell": {"a": 8.795, "b": 8.435, "c": 7.11, "beta": 124.29}, "sites": [["Rb", "2a", 0, 0, 0], ["Rb", "4b", 0.0042, 0.2634, 0.5058], ["Hf", "2a", 0.4551, 0, 0.9722], ["F", "2a", 0.1681, 0, 0.765], ["F", "2a", 0.3711, 0, 0.1909], ["F", "2a", 0.6318, 0, 0.868], ["F", "4b", 0.1324, 0.3361, 0.212], ["F", "4b", 0.3797, 0.2057, 0.7822]], "relaxed_in": "r²SCAN", "starting_structure": "a calculated one from the Alexandria database"}, "ground_state": {"method": "r²SCAN", "program": "dft", "energy_above_hull_meV_per_atom": 0, "magnetic_order": "none"}, "notes_on_the_results": {"notes": ["Without the coupling, neither edge is a threefold level that lies clear of the other bands, so no split-off energy is given.", "Spins at the valence edge: the band's two branches lie 9.2 meV apart. The edge lies 0.188 Å⁻¹ from Γ, where time reversal makes them meet, and 7.2 meV higher than the band there. Near Γ they have no splitting that is linear in k, or one with a coefficient under 0.05 eV Å. The fit gives about 0.042, which is too small to be resolved here.", "Spins at the conduction edge: the band's two branches lie within 1 meV of each other. Near Γ they have no splitting that is linear in k, or one with a coefficient under 0.05 eV Å. The fit gives about 0.010, which is too small to be resolved here.", "The remaining notes are on the crystal's structure and ground state.", "Learned potentials relaxed some other structures of this formula and put them higher, and DFT didn't calculate them, so one may still be lower."]}, "run_times": {"this_property": ["r²SCAN+SOC single point with band energies (11 atoms, 45 k-points, with a search for the band edges over many further k-points): 44 s on 16 vCPUs (Intel Xeon)."]}}